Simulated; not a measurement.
{"formula": "Li2ScPuTe4", "space_group": "P2/m", "property": "band gap", "method": {"name": "HSE06, without phonons or spin–orbit coupling", "program": "dft", "known_error": "We have no test on such magnets, and in our tests on four magnetic dioxides of actinides HSE06 missed the measured gap by 0.3 eV on average."}, "notes": ["Whether the gap is direct is judged in the zone of the magnetic cell, which is twice as large as the crystal's primitive cell and folds its bands.", "Spin–orbit coupling, which is left out, splits a partly filled f shell, and may change this gap markedly.", "The remaining notes are on the crystal's structure and ground state.", "A partly filled 5f shell has several states in r²SCAN, and a calculation can end in one that is up to 0.1 eV per atom above the lowest, with another gap and another ranking of the magnetic orders.", "r²SCAN+rVV10 can choose the wrong magnetic order, or give one to a crystal that really has none."], "caution": "The crystal's structure or ground state is in some doubt; see the notes after the results.", "values": {"band_gap_eV": 1.31, "gap_type": "direct", "least_direct_gap_eV": 1.31, "band_gap_with_spin_orbit_eV": null}, "structure": {"cell": {"a": 7.36, "b": 4.276, "c": 7.479, "beta": 109.43}, "sites": [["Li", "1a", 0, 0, 0], ["Li", "1f", 0, 0.5, 0.5], ["Sc", "1e", 0.5, 0.5, 0], ["Pu", "1g", 0.5, 0, 0.5], ["Te", "2m", 0.2533, 0, 0.7661], ["Te", "2n", 0.2448, 0.5, 0.2325]], "relaxed_in": "r²SCAN+rVV10", "starting_structure": "a calculated one from the Alexandria database"}, "ground_state": {"method": "r²SCAN+rVV10", "program": "dft", "energy_above_hull_meV_per_atom": 25, "band_gap_eV": 0.57, "band_gap_with_spin_orbit_eV": 0.49, "magnetic_order": "antiferromagnetic"}, "notes_on_the_results": {"notes": ["HSE06 with spin–orbit coupling isn't set up here for magnets. The change that the coupling makes in r²SCAN+rVV10 would leave a gap of 1.24 eV, but what it does to this partly filled shell there needn't hold in HSE06.", "The remaining notes are on the crystal's structure and ground state.", "The ground state's moments on plutonium are the spins alone, without the orbital moments that spin–orbit coupling brings. The real moments on plutonium, and their order, may be quite different, or they may vanish.", "In rougher runs, whose k-points may differ, another magnetic order lies only 2.0 meV per Pu above the one that is given, and has a gap in r²SCAN+rVV10 that is about 0.3 eV narrower."]}, "run_times": {"this_property": ["HSE06 single point with band energies (16 atoms, 24 k-points, bands at 6 k-points, spin-polarised): 12 min on 16 vCPUs (Intel Xeon).", "HSE06 single point with band energies (16 atoms, 24 k-points, bands at 6 k-points, spin-polarised): 9.6 min on 32 vCPUs (Intel Xeon).", "PBEsol+U single point, 2 runs (16 atoms, 6 k-points, spin-polarised): 9 to 30 s each on 4 vCPUs (Intel Xeon).", "PBEsol+U search for the lowest filling of the orbitals (16 atoms, 6 k-points, spin-polarised, light settings): 1.9 min on 4 vCPUs (Intel Xeon).", "Together these used 8.4 vCPU-hours."]}}